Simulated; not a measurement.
{"formula": "Sr3Pt2Ga3", "space_group": "Cmcm", "property": "electric field gradients and quadrupole couplings", "method": {"name": "r²SCAN", "program": "dft", "known_error": "These runs use's own PAW data, which differ from the ground state's."}, "notes": ["The gradients are for atoms at rest. Vzz is the tensor's principal value of largest size. A coupling is the size of eQVzz/h, for the isotope's tabulated quadrupole moment Q (Stone, IAEA, INDC(NDS)-0833, 2021). A site's number counts its element's sites in the structure's order.", "Spin–orbit coupling is left out, which can move the gradients at and beside Pt. In our tests it moved some heavy elements' by next to nothing, and Bi's in Bi₂Se₃ by over half.", "We haven't compared a gradient at Pt with measurement, so the known error doesn't cover it."], "caution": "Some of these results are doubtful; see the notes after them.", "structure": {"cell": {"a": 4.36, "b": 11.452, "c": 15.899}, "sites": [["Sr", "4c", 0, 0.1441, 0.25], ["Sr", "8f", 0, 0.4402, 0.1059], ["Pt", "8f", 0, 0.2725, 0.6088], ["Ga", "4c", 0, 0.844, 0.25], ["Ga", "8f", 0, 0.1676, 0.0381]], "relaxed_in": "r²SCAN", "starting_structure": "a calculated one from the Alexandria database"}, "values": {"sites": {"Sr1": {"Vzz_1e21_V_per_m2": 4.15, "asymmetry": 0.17, "isotope": "87Sr", "quadrupole_coupling_size_MHz": 30.6, "highest_NQR_line_MHz": 5.1}, "Sr2": {"Vzz_1e21_V_per_m2": 4.78, "asymmetry": 0.97, "isotope": "87Sr", "quadrupole_coupling_size_MHz": 35.3, "highest_NQR_line_MHz": 5.41}, "Pt": {"Vzz_1e21_V_per_m2": 14.7, "asymmetry": 1.0}, "Ga1": {"Vzz_1e21_V_per_m2": 9.09, "asymmetry": 0.34, "isotope": "69Ga", "quadrupole_coupling_size_MHz": 37.6, "highest_NQR_line_MHz": 19.2}, "Ga2": {"Vzz_1e21_V_per_m2": 5.28, "asymmetry": 0.82, "isotope": "69Ga", "quadrupole_coupling_size_MHz": 21.8, "highest_NQR_line_MHz": 12.1}}}, "ground_state": {"method": "r²SCAN", "program": "dft", "energy_above_hull_meV_per_atom": 27, "magnetic_order": "none"}, "notes_on_the_results": {"notes": ["By Löwdin's projections in the DFT code, Pt's d orbitals hold 9.04 electrons, and dxy + dx²−y² − (dxz + dyz)/2 − dz² is −0.09, with z along the axis of Vzz. These counts move charge from anions to cations, so they compare only between sites with like neighbours, and to about 0.03 electron. A positive imbalance makes Vzz more positive, but uneven p orbitals, which aren't counted, often outweigh it.", "The gradient at Pt is what is left of large parts that cancel.", "At Sr1, Sr2, Ga1 and Ga2, a coarser mesh of k-points may change the gradient by up to a quarter, or by 0.04 × 10²¹ V/m² where it is small.", "Where the asymmetry is near 1, Vzz's sign and axis say little."]}, "run_times": {"this_property": ["r²SCAN single point with electric field gradients (16 atoms, 480 k-points): 95 s on 4 vCPUs (Intel Xeon).", "r²SCAN single point with electric field gradients on a coarser k-mesh as a check (16 atoms, 288 k-points): 35 s on 4 vCPUs (Intel Xeon).", "r²SCAN single point (16 atoms, 288 k-points): 26 s on 16 vCPUs (AMD EPYC).", "Together these used 16 vCPU-minutes."]}}